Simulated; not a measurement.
{"title": "A matched pair for the selective deposition of Mo: MoO₂Cl₂, with no inhibitor, on TiC(100) and on HfO₂", "precursor": "MoO₂Cl₂ [dichlorodioxomolybdenum]", "co-reactant": "H₂ [hydrogen]", "series": ["Selective deposition: MoO₂Cl₂ [dichlorodioxomolybdenum], with no inhibitor, on two surfaces. The first is each member in turn, and the second is amorphous HfO₂ with 6.7 OH per nm²"], "method": "Plane-wave PAW DFT, on periodic slabs. Learned potentials quenched any glass and proposed the poses and paths, and r²SCAN+rVV10 refined the lowest, so it gives the structures, bond lengths and charges. The other functionals' energies are single points on those structures, with hybrids only where the slab has a gap. A lower pose or path may exist, and only a few sorts of first reaction were searched.", "known_errors": "Such calculations failed our test of whether they predict a measured selectivity. A kinetic rule, which we fixed beforehand, turned their energies into a call of growth on one surface, on the other, or with no selectivity. It was right for 22 of 50 published cases (44%), where always saying “no selectivity” is right for 25. Of the 25 selective cases it got 6 and had 3 backwards, and it called 9 of the other 25 selective. Where all the functionals agreed it was right for 19 of 38. On 24 further cases it got 11, as does that same guess. This tests the slabs, the energies and that rule together, and says nothing of any one energy's accuracy. The simpler comparisons of rates that are given here weren't tested themselves, and neither they nor the methods' agreement should be read as a forecast of whether or where a film grows. Each surface is one small, ideal patch, which is taken to stay as it is. A rate is that of the most reactive site that was found, however scarce, so a face with few such sites can seem as reactive as one with many. Steps, grain boundaries, dirt, later reactions, the precursor's decomposition in the gas and the growth of nuclei are left out, so a ratio of first steps' rates isn't a film's selectivity. This method's transition states missed our check against measurements: r²SCAN+rVV10 put 18 of 19, mostly of small molecules on silicon and metals, lower against the gas than experiments do, and was off by 0.38 eV on average (76% of their mean size, or 3.7 decades in a rate at 250 °C), and rev-vdW-DF2 by 0.30 eV (59%). A second check judged r²SCAN+rVV10's mean errors by pass marks that we fixed beforehand. Its measurements are mostly of small molecules, and its desorptions mostly of weakly bound ones, near 200 K. The 55 free-energy barriers to desorption from metals were 22% off, mostly too high, which passes, but is no better than guessing one value for all (rev-vdW-DF2 was 30% off, mostly too low, and misses). Without Au and Ag r²SCAN+rVV10's error is 32%, which would miss. The 31 on bare oxides and graphite were 18% off, which passes (rev-vdW-DF2 was 29% off, and misses). The 20 prefactors of desorption were 1.5 decades off, mostly too high, which only just passes, but is no better than guessing one value for all. The 16 free-energy barriers to a first reaction on metals were 26% off, mostly too low, which misses (rev-vdW-DF2 was 26% off, mostly too low, and misses). The 14 free-energy barriers to a layer's decomposition on metals were 51% off, mostly too high, which misses, and is no better than guessing one value for all (rev-vdW-DF2 was 50% off, and misses). The worst was four times too high, in a perfect layer that left its fragments no free site, and 3 more layers gave no value. The 10 chances that a precursor reacts at a collision were 4.2 decades off, too high in 8, which misses, and is no better than guessing one value for all (rev-vdW-DF2 was 4.0 decades off, too high in 8, and misses). About half of those references are our estimates from the dose that saturates a face, whereas the calculation is for its best site. The 12 chances that H₂ or CH₄ reacts at a collision with a metal were 1.6 decades off, too high in 12, which passes (rev-vdW-DF2 was 1.0 decades off, too high in 10, and passes). The 43 full layers' densities were 27% off, which misses. On metals the outcome was right for 42 of 43 molecules that react on heating, and 18 of 27 that leave whole, which misses. Another 5 of its slowest cases hadn't ended. No rate was checked for a precursor of Mo, Ru or Hf, on a native oxide, or for any precursor on a layer.", "definitions": "Energies are electronic ones, in eV, with no zero-point term. A binding energy, a top and a reaction energy count from the surface and the molecule apart, and are negative where they lie lower. A reaction's top is its highest saddle, or what stands in for one, and its products may lie higher still. Its barrier is that top above the whole molecule's bound state, as it's given. No barrier was searched between that state and the gas or a path's start, so the desorption barrier is taken as the binding's size. A reaction's values are those of the site where its path was followed, and its product may lie lower at another. A table of the fastest reaction's rates takes each method's own fastest at each temperature. A star marks what is bound to the surface, and ·H a molecule or ligand that has taken up a hydrogen.", "rates": {"about": "Rates are by transition-state theory, from each named method's energies on r²SCAN+rVV10's structures, with a value for each temperature. The spread is the range of the methods' logarithms. rev-vdW-DF2 and optB88-vdW are close kin, so their agreement shows little. Gases are ideal, with their translation, rigid rotation, symmetry number and spin. Calculated vibrations are r²SCAN+rVV10's harmonic ones, of the whole molecule and of the surface's light atoms that it engages. A small imaginary one counts as real, and any under 50 cm⁻¹ is raised to that. Estimated vibrations come from a rule of ours, which turns a gas's rigid motions into soft vibrations and is fitted to calculated ones, so their prefactors are only typical ones. On 919 calculated states, most of them outside that fit, it misses the free energy's thermal part by 12% on average (about 13-fold in a rate at 280 °C), and by far more with bulky ligands, so it's shifted to match a like calculated state where there is one. Where H₂ meets a precursor's fragment, the estimate for a top or an added product is instead the median of the like calculated ones, which misses those by 7% on average. Every site is taken to cover 0.2 nm², to match the calculated one, to ignore its neighbours and to trap each molecule that strikes it while it's empty. Desorption follows from that by detailed balance. “At once” marks a constant over kT/h, about 10¹³ s⁻¹, where this theory fails and no spread is given. A reaction's rate is how fast an unreacted site is converted for good, if that were its only reaction. A product can fall back until its by-product leaves, or until a further step uses it up, which is assumed to take a second. Only the time that a site spends unreacted is counted, so a rate can exceed that step's. The rate includes the wait for a molecule, so it can't exceed the collisions, and methods that all reach that limit may still differ on the barrier. Tunnelling, other conformers and a weakly bound molecule's free gliding are left out, so the spread isn't the whole error. These are single steps on an ideal face, and not rates of growth.", "celsius": [250, 400, 550], "pressures_Pa": {"precursor": 10, "co-reactant": 100}}, "surfaces": {"TiC(100)": {"is": "bare TiC(100)", "work_function_eV": {"r²SCAN+rVV10": 4.5}}, "HfO₂": {"is": "amorphous HfO₂ with 6.7 OH per nm²", "note": "This is one patch of 1.2 nm² of one glass, whose sites differ from each other and from other patches'.", "slab's_band_edges_from_the_vacuum_eV": {"r²SCAN+rVV10": {"highest_filled": -5.69, "lowest_empty": -1.4}, "HSE06-D3(BJ)": {"highest_filled": -6.39, "lowest_empty": -1.07}}}}, "precursor_on_the_clean_surfaces": {"TiC(100)": {"cell": "1.21 nm², 104 atoms before the gas, 3×3 k-points and 540 eV", "whole_molecule": {"held_by": "1 bond between its Mo and the face's C, 2 bonds between its O and the face's Ti and 2 bonds between its Cl and the face's Ti", "shortest_distances_Å": {"its Mo to the face's C": 1.89, "its O to the face's Ti": 2.0, "its Cl to the face's Ti": 2.55}, "its_most_stretched_bond": "Mo–Cl, by 10%", "bader_charge_of_the_bound_molecule_e": -1.05, "binding_energy_eV": {"r²SCAN+rVV10": -3.62, "rev-vdW-DF2": -3.27, "optB88-vdW": -3.39, "spread": "0.35 eV (10%)"}, "vibrations": "calculated", "desorption": {"log10_prefactor_per_second_at_400_C": 19.2, "log10_rate_constant_per_second": {"r²SCAN+rVV10": [-14.4, -6.9], "rev-vdW-DF2": [-11.0, -4.2, 0.0], "optB88-vdW": [-12.1, -5.1, -0.7]}}}, "fastest_reaction_by_r²SCAN+rVV10_at_400_C": {"equation": "MoO₂Cl₂ → MoO₂Cl* + Cl*", "doubts": ["Some of these results are doubtful; see the notes after them."], "sort": "scission of its Mo–Cl bond", "lengths_at_its_top_Å": {"Mo–Cl, parting": 4.01}, "bader_charge_of_the_gas's_atoms_at_its_end_e": -0.93, "barrier_eV": {"r²SCAN+rVV10": 1.15, "rev-vdW-DF2": 1.07, "optB88-vdW": 1.05, "spread": "0.10 eV (9%)"}, "reaction_energy_eV": {"r²SCAN+rVV10": -2.62, "rev-vdW-DF2": -2.31, "optB88-vdW": -2.48, "spread": "0.31 eV (12%)"}, "vibrations": "calculated", "log10_prefactor_per_second_at_400_C": 13.8, "notes_on_the_results": {"doubts": ["By r²SCAN+rVV10 at 400 °C its product mostly falls back, so its rate rests on the assumed further step, and would be higher if that is quicker.", "Its saddle is very loose, or another motion's."]}}, "log10_rate_of_the_fastest_reaction_per_site_per_second": {"r²SCAN+rVV10": [-8.1, -6.0, -4.6], "rev-vdW-DF2": [-7.6, -5.6, -4.3], "optB88-vdW": [-7.2, -5.3, -4.0], "spread": [0.9, 0.7, 0.6]}, "other_reactions": [{"equation": "MoO₂Cl₂ → MoOCl₂* + O*", "doubts": ["Some of these results are doubtful; see the notes after them."], "r²SCAN+rVV10": {"reaction_energy_eV": -2.3}, "notes_on_the_results": {"doubts": ["At 400 °C its product mostly falls back.", "One of its bonds parts where no saddle was located, so its saddle is that of another stage."]}}]}, "HfO₂": {"cell": "1.19 nm², 105 atoms before the gas, 1×1 k-points and 540 eV", "doubts": ["Some of these results are doubtful; see the notes after them."], "whole_molecule": {"held_by": "2 bonds between its Mo and the face's O, 1 bond between its O and the face's Hf, 1 hydrogen bond between its Cl and the face's H and 1 hydrogen bond between its O and the face's H", "shortest_distances_Å": {"its Mo to the face's O": 2.07, "its O to the face's Hf": 2.21, "its Cl to the face's H": 2.14}, "its_most_stretched_bond": "Mo–Cl, by 9%", "bader_charge_of_the_bound_molecule_e": -0.22, "binding_energy_eV": {"r²SCAN+rVV10": -1.92, "rev-vdW-DF2": -1.5, "optB88-vdW": -1.7, "HSE06-D3(BJ)": -1.88, "ωB97M-V": -1.86, "spread": "0.42 eV (22%)"}, "vibrations": "calculated", "desorption": {"log10_prefactor_per_second_at_400_C": 18.1, "log10_rate_constant_per_second": {"r²SCAN+rVV10": [0.8, 4.7, 7.1], "rev-vdW-DF2": [4.8, 7.8, 9.7], "optB88-vdW": [3.0, 6.4, 8.5], "HSE06-D3(BJ)": [1.3, 5.0, 7.4], "ωB97M-V": [1.4, 5.1, 7.5], "spread": [4.0, 3.1, 2.6]}}}, "fastest_reaction_by_r²SCAN+rVV10_at_400_C": {"equation": "O–H* + MoO₂Cl₂ → O–MoO₂Cl* + HCl", "doubts": ["Some of these results are doubtful; see the notes after them."], "sort": "exchange of its Cl with the face's O–H", "lengths_at_its_top_Å": {"O–H, parting": 1.37, "H–Cl, forming": 1.44, "Mo–O, forming": 1.89}, "barrier_eV": {"r²SCAN+rVV10": 0.59, "rev-vdW-DF2": 0.48, "optB88-vdW": 0.54, "HSE06-D3(BJ)": 0.46, "ωB97M-V": 0.71, "spread": "0.25 eV (42%)"}, "reaction_energy_with_the_by_product_in_the_gas_eV": {"r²SCAN+rVV10": -1.02, "rev-vdW-DF2": -0.77, "optB88-vdW": -0.89, "HSE06-D3(BJ)": -1.1, "ωB97M-V": -1.01, "spread": "0.33 eV (32%)"}, "the_same_with_the_product_settled_to_a_lower_form_which_the_rates_do_not_use_eV": {"r²SCAN+rVV10": -1.22, "rev-vdW-DF2": -0.93, "optB88-vdW": -1.05, "HSE06-D3(BJ)": -1.31, "ωB97M-V": -1.21, "spread": "0.38 eV (31%)"}, "desorption_barrier_of_the_by_product_eV": {"r²SCAN+rVV10": 0.36, "rev-vdW-DF2": 0.33, "optB88-vdW": 0.36, "HSE06-D3(BJ)": 0.38, "ωB97M-V": 0.28, "spread": "0.10 eV (28%)"}, "vibrations": "calculated", "log10_prefactor_per_second_at_400_C": 12.4, "notes_on_the_results": {"doubts": ["An approximate top stands in for its transition state, so its rate is rough.", "Its top is a saddle that a separate search of ours found, and wasn't converged again here."]}}, "log10_rate_of_the_fastest_reaction_per_site_per_second": {"r²SCAN+rVV10": [4.2, 4.2, 4.1], "rev-vdW-DF2": [4.2, 4.2, 4.0], "optB88-vdW": [4.2, 4.2, 4.1], "HSE06-D3(BJ)": [4.2, 4.2, 4.1], "ωB97M-V": [4.2, 4.2, 4.1], "spread": [0.0, 0.0, 0.1]}, "other_reactions": [{"equation": "MoO₂Cl₂ → MoO₂Cl* + Cl*", "doubts": ["Some of these results are doubtful; see the notes after them."], "r²SCAN+rVV10": {"reaction_energy_eV": -1.87}, "notes_on_the_results": {"doubts": ["At 400 °C its product mostly falls back.", "One of its bonds parts where no saddle was located, so its saddle is that of another stage.", "Its saddle is very loose, or another motion's."]}}, {"equation": "O–H* + MoO₂Cl₂ → O–MoOCl₂(OH)*", "doubts": ["Some of these results are doubtful; see the notes after them."], "r²SCAN+rVV10": {"reaction_energy_eV": -1.96}, "notes_on_the_results": {"doubts": ["At 400 °C its product mostly falls back.", "Its reaction energy is that of a lower form of the product, to which no way was calculated."]}}], "notes_on_the_results": {"doubts": ["D3's coefficients for Mo switch near these structures, by a step of about 0.09 eV for each such atom, so HSE06-D3(BJ)'s values are less sure."]}}}, "co_reactant_on_the_clean_surface": {"TiC(100)": {"cell": "1.21 nm², 104 atoms before the gas, 3×3 k-points and 510 eV", "whole_molecule": {"held_by": "no bond or hydrogen bond, going by distances", "shortest_distances_Å": {"its H to the face's Ti": 2.24}, "bader_charge_of_the_bound_molecule_e": -0.02, "binding_energy_eV": {"r²SCAN+rVV10": -0.16, "rev-vdW-DF2": -0.13, "optB88-vdW": -0.13, "spread": "0.03 eV (19%)"}, "vibrations": "calculated", "desorption": {"log10_rate_constant_per_second": {"r²SCAN+rVV10": ["at once", "at once", "at once"], "rev-vdW-DF2": ["at once", "at once", "at once"], "optB88-vdW": ["at once", "at once", "at once"]}}}, "fastest_reaction_by_r²SCAN+rVV10_at_400_C": {"equation": "H₂ → H* + H*", "doubts": ["Some of these results are doubtful; see the notes after them."], "sort": "scission of its H–H bond", "lengths_at_its_top_Å": {"H–H, parting": 1.22}, "bader_charge_of_the_gas's_atoms_at_its_end_e": -0.03, "reaction_energy_eV": {"r²SCAN+rVV10": -1.02, "rev-vdW-DF2": -0.8, "optB88-vdW": -0.74, "spread": "0.28 eV (27%)"}, "vibrations": "calculated", "log10_prefactor_per_second_at_400_C": 11.7, "notes_on_the_results": {"doubts": ["Its reaction energy is that of a lower form of the product, to which no way was calculated."]}}}}, "co_reactant_on_what_the_precursor_leaves_at_250_C": {"HfO₂": {"the_fragment": "It's the product of O–H* + MoO₂Cl₂ → O–MoO₂Cl* + HCl. The fragment is taken as given. By r²SCAN+rVV10 at 250 °C and 10 Pa it forms at 10^4.2 s⁻¹ for each site. That first reaction has doubts of its own. An atom that is called the face's may be the fragment's.", "cell": "1.19 nm², 108 atoms before the gas, 1×1 k-points and 540 eV", "doubts": ["Some of these results are doubtful; see the notes after them."], "whole_molecule": {"held_by": "no bond or hydrogen bond, going by distances", "shortest_distances_Å": {"its H to the face's Hf": 3.26}, "bader_charge_of_the_bound_molecule_e": 0.0, "binding_energy_eV": {"r²SCAN+rVV10": -0.11, "rev-vdW-DF2": -0.09, "optB88-vdW": -0.12, "HSE06-D3(BJ)": -0.13, "ωB97M-V": -0.13, "spread": "0.04 eV (36%)"}, "vibrations": "calculated", "desorption": {"log10_prefactor_per_second_at_400_C": 12.9, "log10_rate_constant_per_second": {"r²SCAN+rVV10": [12.9, 12.9, 12.9], "rev-vdW-DF2": ["at once", 13.1, 13.0], "optB88-vdW": [12.8, 12.9, 12.8], "HSE06-D3(BJ)": [12.7, 12.8, 12.8], "ωB97M-V": [12.7, 12.8, 12.8], "spread": [null, 0.3, 0.2]}}}, "fastest_reaction_by_r²SCAN+rVV10_at_400_C": {"equation": "MoO₂Cl* + H₂ → MoHO₂* + HCl", "sort": "transfer of its hydrogen to the fragment's Cl", "lengths_at_its_top_Å": {"H–H, parting": 0.98, "H–Cl, forming": 1.57, "Mo–H, forming": 1.86}, "barrier_eV": {"r²SCAN+rVV10": 1.25, "rev-vdW-DF2": 1.19, "optB88-vdW": 1.25, "HSE06-D3(BJ)": 1.26, "ωB97M-V": 1.45, "spread": "0.26 eV (21%)"}, "top_eV": {"r²SCAN+rVV10": 1.14, "rev-vdW-DF2": 1.1, "optB88-vdW": 1.13, "HSE06-D3(BJ)": 1.13, "ωB97M-V": 1.32, "spread": "0.22 eV (19%)"}, "reaction_energy_with_the_by_product_in_the_gas_eV": {"r²SCAN+rVV10": 1.45, "rev-vdW-DF2": 1.33, "optB88-vdW": 1.4, "HSE06-D3(BJ)": 1.32, "ωB97M-V": 1.21, "spread": "0.24 eV (17%)"}, "desorption_barrier_of_the_by_product_eV": {"r²SCAN+rVV10": 0.41, "rev-vdW-DF2": 0.37, "optB88-vdW": 0.4, "HSE06-D3(BJ)": 0.39, "ωB97M-V": 0.15, "spread": "0.26 eV (63%)"}, "vibrations": "calculated", "log10_prefactor_per_second_at_400_C": 10.5}, "log10_rate_of_the_fastest_reaction_per_site_per_second": {"r²SCAN+rVV10": [-7.9, -5.2, -3.6], "rev-vdW-DF2": [-7.3, -4.9, -3.4], "optB88-vdW": [-7.6, -5.1, -3.5], "HSE06-D3(BJ)": [-7.6, -5.1, -3.5], "ωB97M-V": [-9.5, -6.6, -4.7], "spread": [1.7, 1.3]}, "other_reactions": [{"equation": "MoO₂Cl* + H₂ → MoHOCl(OH)*", "r²SCAN+rVV10": {"top_eV": 1.35, "reaction_energy_eV": 0.51}, "notes_on_the_results": {"doubts": ["At 400 °C its product mostly falls back."]}}], "notes_on_the_results": {"doubts": ["D3's coefficients for Mo switch near these structures, by a step of about 0.09 eV for each such atom, so HSE06-D3(BJ)'s values are less sure."]}}}, "comparison": {"about": "These are calculated steps on ideal slabs, and no forecast of whether or where a film grows, even where the methods agree. A rule that we built on such steps called 22 of 50 published cases of selective deposition rightly (44%), where always saying “no selectivity” gets 25. What follows comes from the same states as the rates above. The precursor's uptake is how often an empty site gains it for at least a second. Where the bound molecule stays that long, every collision is assumed to count, less any that a calculated saddle before that state turns back. Otherwise it's the collisions times the chance of its likeliest reaction that leaves its central atom there. It has a range where a product can fall back or carry that atom off, or where the whole molecule, if it ignored its neighbours, would fill most sites but leaves within a second, as the further step that uses that state up takes a second or no time. Where r²SCAN+rVV10 has a by-product leave within that second, its calculated exit is the further step, and gives no range.", "log10_of_the_precursor's_uptake_on_TiC(100)_over_that_on_HfO₂": {"r²SCAN+rVV10": [0.0, 0.0, 0.0], "rev-vdW-DF2": [0.0, 0.0, "-4.2 to 0.1"], "optB88-vdW": [0.0, 0.0, 0.0], "spread": [0.0, 0.0, 4.2]}, "at_400_C": "By r²SCAN+rVV10, on TiC(100) the precursor binds by 3.6 eV and stays, and is assumed to be taken up at every collision, which is an upper limit, as any barrier on its way in is left out. On HfO₂ the precursor is taken up by reacting (O–H* + MoO₂Cl₂ → O–MoO₂Cl* + HCl), at very roughly 10^4 s⁻¹. On HfO₂ the top is approximate, so the rate is rough. Its calculated uptake is within tenfold on the two by all 3 methods. It's over 1 s⁻¹ on both by all 3 methods."}}